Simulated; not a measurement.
{"formula": "RbInSe2", "space_group": "C2/c", "property": "effective masses", "method": {"name": "r²SCAN+rVV10 without spin–orbit coupling or phonons, as the bare bands' conductivity masses, averaged over each edge's carriers at 300 K", "program": "The DFT code and BoltzTraP2 26.3.1", "known_error": "In our tests against HSE06 with spin–orbit coupling, r²SCAN's mean masses were 8% off for the electrons of 12 semiconductors and 13% off for the holes of nine, which were mostly too light."}, "notes": ["A carrier's mass is the harmonic mean over directions.", "The distance to the next band is the least at one k-point, among the states within 0.1 eV of the edge.", "Spin–orbit coupling on its heavy atoms can change the masses markedly.", "The remaining notes are on the crystal's structure and ground state.", "The gap in r²SCAN+rVV10 is typically 20 to 30% too narrow, by our tests."], "values": {"electron_mass_mₑ": 0.25, "electron_masses_by_direction_mₑ": {"at 3° from the normal to the ab plane": 0.31, "across that direction": 0.23}, "electron_density_of_states_mass_mₑ": 0.24, "effective_density_of_conduction_states_at_300_K_per_cm3": 3e+18, "conduction_bottom_at": "Γ", "distance_to_the_next_conduction_band_eV": 0.56, "hole_mass_mₑ": 1.9, "hole_masses_by_direction_mₑ": {"along b": 1.3, "along a": 1.3, "normal to the ab plane": 21}, "hole_density_of_states_mass_mₑ": 6.3, "effective_density_of_valence_states_at_300_K_per_cm3": 4e+20, "valence_top_at": "Γ", "distance_to_the_next_valence_band_eV": 0.0}, "structure": {"cell": {"a": 11.515, "b": 11.514, "c": 16.234, "beta": 100.15}, "sites": [["Rb", "8f", 0.0343, 0.1865, 0.3899], ["Rb", "8f", 0.2167, 0.437, 0.1152], ["In", "8f", 0.1018, 0.1884, 0.6598], ["In", "8f", 0.1469, 0.4372, 0.8396], ["Se", "4e", 0, 0.4234, 0.25], ["Se", "4e", 0, 0.9506, 0.25], ["Se", "8f", 0.0479, 0.313, 0.94], ["Se", "8f", 0.2025, 0.0619, 0.5605], ["Se", "8f", 0.2365, 0.1872, 0.2505]], "relaxed_in": "r²SCAN+rVV10", "starting_structure": "a measured one from the Crystallography Open Database"}, "ground_state": {"method": "r²SCAN+rVV10", "program": "dft", "energy_above_hull_meV_per_atom": 0, "magnetic_order": "none"}, "notes_on_the_results": {"notes": ["Two bands meet at the valence top, to within 5 meV."]}, "run_times": {"this_property": ["r²SCAN+rVV10 single point with band energies, 7 runs (32 atoms, 12 k-points): from 12 s (bands at 1 k-point) to 8.1 min (bands at 320 k-points) on 16 vCPUs, summing to 16 min.", "BoltzTraP2, band interpolation and Boltzmann transport (32 atoms, 17 bands, 592 irreducible k-points): 12 s on 4 vCPUs (AMD EPYC).", "Together these used 4.4 vCPU-hours."]}}